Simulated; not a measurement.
{"formula": "CuH10C10P2O2I", "space_group": "C2", "property": "effective masses", "method": {"name": "r²SCAN+rVV10 without spin–orbit coupling or phonons, as the bare bands' conductivity masses, averaged over each edge's carriers at 300 K", "program": "The DFT code and BoltzTraP2 26.3.1"}, "notes": ["A carrier's mass is the harmonic mean over directions.", "The distance to the next band is the least at one k-point, among the states within 0.1 eV of the edge.", "Spin–orbit coupling on its heavy atoms can change the masses markedly.", "Values are capped at 50 mₑ. A heavier mass is only rough, and the interpolation's noise can make it far too light.", "Coordinates of k are in the reciprocal axes of the conventional cell.", "The remaining notes are on the crystal's structure and ground state.", "r²SCAN binds monovalent Cu in halides too weakly against divalent Cu and the metal, by 0.3 to 0.5 eV for each Cu atom in our tests against measurement. So it makes the real CuCl, CuBr and CuI unstable, and halides with less Cu too stable.", "r²SCAN+rVV10 puts Cu's and Ag's filled d levels too high, so such a compound's gap is typically 0.6 to 1.1 eV too narrow, and can close."], "caution": "Some of these results are doubtful; see the notes after them.", "values": {"electron_mass_mₑ": 4.2, "electron_masses_by_direction_mₑ": {"at 19° from the normal to the ab plane": 3.3, "along b": 3.6, "at 19° from a": 7.1}, "electron_density_of_states_mass_mₑ": 5.3, "effective_density_of_conduction_states_at_300_K_per_cm3": 3e+20, "conduction_bottom_at": "near k = (0, 0.41, 0.5)", "distance_to_the_next_conduction_band_eV": 0.18, "hole_mass_mₑ": 1.6, "hole_masses_by_direction_mₑ": {"along c": 0.54, "along b": 14, "along a": "over 50"}, "hole_density_of_states_mass_mₑ": 3.9, "effective_density_of_valence_states_at_300_K_per_cm3": 1.9e+20, "valence_top_at": "zone-boundary point k = (1, 0, 0)", "distance_to_the_next_valence_band_eV": 0.34}, "structure": {"cell": {"a": 21.268, "b": 7.343, "c": 4.028, "beta": 91.37}, "sites": [["Cu", "2a", 0, 0.0002, 0], ["H", "4c", 0.0609, 0.4568, 0.1776], ["H", "4c", 0.12, 0.8647, 0.6324], ["H", "4c", 0.1587, 0.6186, 0.0729], ["H", "4c", 0.2458, 0.1655, 0.604], ["H", "4c", 0.2475, 0.4727, 0.809], ["C", "4c", 0.0986, 0.3865, 0.0533], ["C", "4c", 0.1538, 0.0985, 0.7557], ["C", "4c", 0.1542, 0.4774, 0.9945], ["C", "4c", 0.2045, 0.2165, 0.7267], ["C", "4c", 0.2049, 0.3948, 0.8417], ["P", "4c", 0.0849, 0.1631, 0.9502], ["O", "4c", 0.1604, 0.9279, 0.6308], ["I", "2b", 0, 0.7652, 0.5]], "relaxed_in": "r²SCAN+rVV10", "starting_structure": "a measured one from the Crystallography Open Database"}, "ground_state": {"method": "r²SCAN+rVV10", "program": "dft", "energy_above_hull_meV_per_atom": 258, "magnetic_order": "none"}, "notes_on_the_results": {"notes": ["Holes, whose edge lies at the zone-boundary point k = (1, 0, 0): 0.54 mₑ along c, 14.2 along b and 520 along a, with a harmonic mean of 1.56. Their density-of-states mass, with all bands and valleys, is 3.87 mₑ. At the edge's own wavevector, the next band lies 0.43 eV lower. Among the states within 0.1 eV of the edge, that vertical distance falls to about 0.34 eV."], "on_the_method": {"known_error": "We have no test on bands as narrow as its electrons', whose masses depend strongly on the functional, and whose real carriers often hop as small polarons, while in our tests the holes' masses of nine semiconductors were 13% off HSE06's."}}, "run_times": {"this_property": ["r²SCAN+rVV10 single point with band energies, 5 runs (26 atoms, 30 k-points): from 16 s (bands at 50 k-points) to 46 s (bands at 320 k-points) on 16 vCPUs (AMD EPYC), summing to 2.9 min.", "BoltzTraP2, band interpolation and Boltzmann transport (26 atoms, 5 bands, 522 irreducible k-points): 4 s on 4 vCPUs (Intel Xeon).", "Together these used 47 vCPU-minutes."]}}